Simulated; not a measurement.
{"material": "amorphous Si₀.₆Ti₀.₄O₁.₂₂N₀.₅₂ on GaN", "family": "amorphous insulators on GaN and silicon carbide", "design": {"channel": "GaN", "host": "Si", "guest": "Ti", "share": 0.4, "nitrogen": 0.3}, "what": "one periodic stack of amorphous Si₀.₆Ti₀.₄O₁.₂₂N₀.₅₂ and GaN(0001), with two interfaces", "formula": "Ga120Ti18H18N146O60Si27", "method": "Quenched from the melt with the learned potential PET-MAD, and partly relaxed in r²SCAN with the channel's inner planes held. The barriers use this stack's line-up, HSE06 edges for the channel, and dielectric-dependent PBE0 edges for the vibrating glass. The channel is two mirrored halves, whose backs are capped with hydrogen and face each other across a gap.", "check_against_measurements": {"summary": "Barriers for holes were compared with 18 photoemission values from three groups, mostly of simple oxides on GaN. A change of insulator within one group's values was 0.63 eV off, against 1.03 eV for predicting no change, but among the metal oxides alone it was hardly better than predicting no change. Barriers for electrons failed the same check (1.6 eV off, no better than no change), and oxynitrides, the interface's own dipole and the other properties are unchecked.", "properties": {"barrier for holes": {"bar": "missed, with an error in a change of 0.63 eV, where 0.5 was allowed and predicting no change gives 1.03", "least_change_taken_as_resolved": "0.65 eV"}}, "failed": {"barrier for electrons": "an error in a change of 1.63 eV, against a bar of 0.50 and 1.60 for predicting no change"}}, "known_limit": "Against 12 measured cases on GaN and SiC, ten of this method's conduction edges were within about 0.8 eV, as often high as low. MgO's was about 3 eV too low, and that of an oxide of Al and Ti 1.5 eV too high. So a change in the barrier for electrons between insulators was no better than predicting none.", "caveats": ["By our own rule, a cell is partly crystallised if its cations' strongest Bragg peak is over half a perfect crystal's. Glassy ones have 0.15 to 0.4 of it, and some lie between.", "The hybrid's gaps of these glasses can miss those of real films by about 2 eV either way. Silica's is 9.9 eV against a measured 8.9 (Afanas'ev and Stesmans, 2000), and MgO's barriers on GaN are 2.3 eV for holes and 0.1 for electrons, against a measured 1.2 and 2.8 (Supardan and colleagues, 2019)."], "against_photoemission": "This very pair wasn't compared. In the check's SiO₂ on GaN, the barrier for holes is within 0.1 eV of the median of 2 series of measurements (whose values span 1.2 eV). Nitrogen moves the valence edge, and this design may miss by another amount.", "quench_ps": 13.8, "partly_crystallised": false, "strongest_bragg_peak_of_the_cations": 0.177, "barriers_ev": {"electrons": 1.738, "holes": -0.232}, "r2scan_gap_at_one_k_point_ev": 0.977, "largest_force_left_ev_angstrom": 0.106, "structure_from_learned_potential": {"lattice_angstrom": [[9.567, 5.524, 0.0], [-9.567, 5.524, 0.0], [0.0, 0.0, 46.422]], "sites_fractional": [["Ga", 0.0041, 0.5063, 0.6052], ["Ga", 0.1657, 0.8313, 0.6034], ["Ga", 0.9988, 0.0052, 0.6042], ["Ga", 0.1644, 0.3339, 0.5995], ["Ga", 0.3369, 0.6705, 0.6022], ["Ga", 0.3284, 0.1632, 0.6041], ["Ga", 0.5007, 0.4966, 0.5974], ["Ga", 0.6673, 0.8362, 0.6058], ["Ga", 0.4981, 0.0028, 0.6055], ["Ga", 0.6675, 0.3307, 0.6021], ["Ga", 0.8277, 0.6689, 0.607], ["Ga", 0.8287, 0.1641, 0.6039], ["N", 0.1695, 0.6689, 0.5896], ["N", 0.3305, 0.9972, 0.59], ["N", 0.1649, 0.1666, 0.5889], ["N", 0.3332, 0.5014, 0.5881], ["N", 0.5043, 0.84, 0.5912], ["N", 0.4979, 0.3254, 0.5889], ["N", 0.6662, 0.6709, 0.5899], ["N", 0.8314, 0.9996, 0.5902], ["N", 0.6644, 0.1648, 0.5896], ["N", 0.8347, 0.505, 0.5918], ["N", 0.9974, 0.8339, 0.593], ["N", 0.9949, 0.3346, 0.5912], ["Ga", 0.167, 0.667, 0.5478], ["Ga", 0.3335, 0.9995, 0.5483], ["Ga", 0.1667, 0.1658, 0.5475], ["Ga", 0.333, 0.5007, 0.5466], ["Ga", 0.5017, 0.8353, 0.5487], ["Ga", 0.4994, 0.3305, 0.5472], ["Ga", 0.6684, 0.6692, 0.5479], ["Ga", 0.8328, 0.9998, 0.5484], ["Ga", 0.6659, 0.1657, 0.548], ["Ga", 0.834, 0.5014, 0.549], ["Ga", 0.9995, 0.8333, 0.5491], ["Ga", 0.998, 0.3335, 0.5483], ["N", 0.0, 0.5, 0.5347], ["N", 0.1667, 0.8333, 0.5347], ["N", 0.0, 0.0, 0.5347], ["N", 0.1667, 0.3333, 0.5347], ["N", 0.3333, 0.6667, 0.5347], ["N", 0.3333, 0.1667, 0.5347], ["N", 0.5, 0.5, 0.5347], ["N", 0.6667, 0.8333, 0.5347], ["N", 0.5, 0.0, 0.5347], ["N", 0.6667, 0.3333, 0.5347], ["N", 0.8333, 0.6667, 0.5347], ["N", 0.8333, 0.1667, 0.5347], ["Ga", 0.0, 0.5, 0.4925], ["Ga", 0.1667, 0.8333, 0.4925], ["Ga", 0.0, 0.0, 0.4925], ["Ga", 0.1667, 0.3333, 0.4925], ["Ga", 0.3333, 0.6667, 0.4925], ["Ga", 0.3333, 0.1667, 0.4925], ["Ga", 0.5, 0.5, 0.4925], ["Ga", 0.6667, 0.8333, 0.4925], ["Ga", 0.5, 0.0, 0.4925], ["Ga", 0.6667, 0.3333, 0.4925], ["Ga", 0.8333, 0.6667, 0.4925], ["Ga", 0.8333, 0.1667, 0.4925], ["N", 0.1667, 0.6667, 0.4787], ["N", 0.3333, 1.0, 0.4787], ["N", 0.1667, 0.1667, 0.4787], ["N", 0.3333, 0.5, 0.4787], ["N", 0.5, 0.8333, 0.4787], ["N", 0.5, 0.3333, 0.4787], ["N", 0.6667, 0.6667, 0.4787], ["N", 0.8333, 1.0, 0.4787], ["N", 0.6667, 0.1667, 0.4787], ["N", 0.8333, 0.5, 0.4787], ["N", 0.0, 0.8333, 0.4787], ["N", 1.0, 0.3333, 0.4787], ["Ga", 0.1667, 0.6667, 0.4366], ["Ga", 0.3333, 1.0, 0.4366], ["Ga", 0.1667, 0.1667, 0.4366], ["Ga", 0.3333, 0.5, 0.4366], ["Ga", 0.5, 0.8333, 0.4366], ["Ga", 0.5, 0.3333, 0.4366], ["Ga", 0.6667, 0.6667, 0.4366], ["Ga", 0.8333, 1.0, 0.4366], ["Ga", 0.6667, 0.1667, 0.4366], ["Ga", 0.8333, 0.5, 0.4366], ["Ga", 0.0, 0.8333, 0.4366], ["Ga", 1.0, 0.3333, 0.4366], ["N", 0.0, 0.5, 0.4228], ["N", 0.1667, 0.8333, 0.4228], ["N", 0.0, 0.0, 0.4228], ["N", 0.1667, 0.3333, 0.4228], ["N", 0.3333, 0.6667, 0.4228], ["N", 0.3333, 0.1667, 0.4228], ["N", 0.5, 0.5, 0.4228], ["N", 0.6667, 0.8333, 0.4228], ["N", 0.5, 0.0, 0.4228], ["N", 0.6667, 0.3333, 0.4228], ["N", 0.8333, 0.6667, 0.4228], ["N", 0.8333, 0.1667, 0.4228], ["Ga", 0.0, 0.5, 0.3806], ["Ga", 0.1667, 0.8333, 0.3806], ["Ga", 0.0, 0.0, 0.3806], ["Ga", 0.1667, 0.3333, 0.3806], ["Ga", 0.3333, 0.6667, 0.3806], ["Ga", 0.3333, 0.1667, 0.3806], ["Ga", 0.5, 0.5, 0.3806], ["Ga", 0.6667, 0.8333, 0.3806], ["Ga", 0.5, 0.0, 0.3806], ["Ga", 0.6667, 0.3333, 0.3806], ["Ga", 0.8333, 0.6667, 0.3806], ["Ga", 0.8333, 0.1667, 0.3806], ["N", 0.1667, 0.6667, 0.3668], ["N", 0.3333, 1.0, 0.3668], ["N", 0.1667, 0.1667, 0.3668], ["N", 0.3333, 0.5, 0.3668], ["N", 0.5, 0.8333, 0.3668], ["N", 0.5, 0.3333, 0.3668], ["N", 0.6667, 0.6667, 0.3668], ["N", 0.8333, 1.0, 0.3668], ["N", 0.6667, 0.1667, 0.3668], ["N", 0.8333, 0.5, 0.3668], ["N", 0.0, 0.8333, 0.3668], ["N", 1.0, 0.3333, 0.3668], ["H", 0.3333, 1.0, 0.3449], ["H", 0.1667, 0.1667, 0.3449], ["H", 0.3333, 0.5, 0.3449], ["H", 0.5, 0.8333, 0.3449], ["H", 0.6667, 0.6667, 0.3449], ["H", 0.6667, 0.1667, 0.3449], ["H", 0.8333, 0.5, 0.3449], ["H", 0.0, 0.8333, 0.3449], ["H", 1.0, 0.3333, 0.3449], ["Ga", 0.9992, 0.5025, 0.0065], ["Ga", 0.1607, 0.8274, 0.9943], ["Ga", 0.0016, 0.0107, 0.9966], ["Ga", 0.1687, 0.3359, 0.0009], ["Ga", 0.3406, 0.6785, 0.0009], ["Ga", 0.3288, 0.1603, 0.0], ["Ga", 0.5042, 0.504, 0.9991], ["Ga", 0.6684, 0.8385, 0.9992], ["Ga", 0.5076, 0.0124, 0.9978], ["Ga", 0.6664, 0.3355, 0.0016], ["Ga", 0.8386, 0.6867, 0.0009], ["Ga", 0.83, 0.1698, 0.0018], ["N", 0.1685, 0.6695, 0.0132], ["N", 0.3311, 0.992, 0.0115], ["N", 0.167, 0.17, 0.0143], ["N", 0.3364, 0.5063, 0.0117], ["N", 0.5052, 0.8432, 0.0141], ["N", 0.4955, 0.3322, 0.0134], ["N", 0.6655, 0.6714, 0.0146], ["N", 0.8347, 0.0037, 0.014], ["N", 0.6665, 0.1717, 0.0158], ["N", 0.8357, 0.5117, 0.0139], ["N", 0.01, 0.8473, 0.0124], ["N", 0.003, 0.3378, 0.015], ["Ga", 0.1686, 0.6695, 0.0563], ["Ga", 0.3333, 0.9979, 0.0546], ["Ga", 0.1661, 0.1658, 0.0559], ["Ga", 0.3343, 0.5009, 0.0554], ["Ga", 0.5023, 0.8361, 0.0558], ["Ga", 0.4985, 0.3328, 0.0557], ["Ga", 0.6662, 0.6675, 0.0561], ["Ga", 0.8339, 0.9996, 0.0557], ["Ga", 0.6659, 0.1662, 0.0568], ["Ga", 0.8321, 0.5014, 0.0568], ["Ga", 0.003, 0.8367, 0.055], ["Ga", 0.0003, 0.3324, 0.0571], ["N", 0.0, 0.5, 0.0697], ["N", 0.1667, 0.8333, 0.0697], ["N", 0.0, 0.0, 0.0697], ["N", 0.1667, 0.3333, 0.0697], ["N", 0.3333, 0.6667, 0.0697], ["N", 0.3333, 0.1667, 0.0697], ["N", 0.5, 0.5, 0.0697], ["N", 0.6667, 0.8333, 0.0697], ["N", 0.5, 0.0, 0.0697], ["N", 0.6667, 0.3333, 0.0697], ["N", 0.8333, 0.6667, 0.0697], ["N", 0.8333, 0.1667, 0.0697], ["Ga", 0.0, 0.5, 0.1119], ["Ga", 0.1667, 0.8333, 0.1119], ["Ga", 0.0, 0.0, 0.1119], ["Ga", 0.1667, 0.3333, 0.1119], ["Ga", 0.3333, 0.6667, 0.1119], ["Ga", 0.3333, 0.1667, 0.1119], ["Ga", 0.5, 0.5, 0.1119], ["Ga", 0.6667, 0.8333, 0.1119], ["Ga", 0.5, 0.0, 0.1119], ["Ga", 0.6667, 0.3333, 0.1119], ["Ga", 0.8333, 0.6667, 0.1119], ["Ga", 0.8333, 0.1667, 0.1119], ["N", 0.1667, 0.6667, 0.1257], ["N", 0.3333, 1.0, 0.1257], ["N", 0.1667, 0.1667, 0.1257], ["N", 0.3333, 0.5, 0.1257], ["N", 0.5, 0.8333, 0.1257], ["N", 0.5, 0.3333, 0.1257], ["N", 0.6667, 0.6667, 0.1257], ["N", 0.8333, 1.0, 0.1257], ["N", 0.6667, 0.1667, 0.1257], ["N", 0.8333, 0.5, 0.1257], ["N", 0.0, 0.8333, 0.1257], ["N", 1.0, 0.3333, 0.1257], ["Ga", 0.1667, 0.6667, 0.1678], ["Ga", 0.3333, 1.0, 0.1678], ["Ga", 0.1667, 0.1667, 0.1678], ["Ga", 0.3333, 0.5, 0.1678], ["Ga", 0.5, 0.8333, 0.1678], ["Ga", 0.5, 0.3333, 0.1678], ["Ga", 0.6667, 0.6667, 0.1678], ["Ga", 0.8333, 1.0, 0.1678], ["Ga", 0.6667, 0.1667, 0.1678], ["Ga", 0.8333, 0.5, 0.1678], ["Ga", 0.0, 0.8333, 0.1678], ["Ga", 1.0, 0.3333, 0.1678], ["N", 0.0, 0.5, 0.1816], ["N", 0.1667, 0.8333, 0.1816], ["N", 0.0, 0.0, 0.1816], ["N", 0.1667, 0.3333, 0.1816], ["N", 0.3333, 0.6667, 0.1816], ["N", 0.3333, 0.1667, 0.1816], ["N", 0.5, 0.5, 0.1816], ["N", 0.6667, 0.8333, 0.1816], ["N", 0.5, 0.0, 0.1816], ["N", 0.6667, 0.3333, 0.1816], ["N", 0.8333, 0.6667, 0.1816], ["N", 0.8333, 0.1667, 0.1816], ["Ga", 0.0, 0.5, 0.2238], ["Ga", 0.1667, 0.8333, 0.2238], ["Ga", 0.0, 0.0, 0.2238], ["Ga", 0.1667, 0.3333, 0.2238], ["Ga", 0.3333, 0.6667, 0.2238], ["Ga", 0.3333, 0.1667, 0.2238], ["Ga", 0.5, 0.5, 0.2238], ["Ga", 0.6667, 0.8333, 0.2238], ["Ga", 0.5, 0.0, 0.2238], ["Ga", 0.6667, 0.3333, 0.2238], ["Ga", 0.8333, 0.6667, 0.2238], ["Ga", 0.8333, 0.1667, 0.2238], ["N", 0.1667, 0.6667, 0.2376], ["N", 0.3333, 1.0, 0.2376], ["N", 0.1667, 0.1667, 0.2376], ["N", 0.3333, 0.5, 0.2376], ["N", 0.5, 0.8333, 0.2376], ["N", 0.5, 0.3333, 0.2376], ["N", 0.6667, 0.6667, 0.2376], ["N", 0.8333, 1.0, 0.2376], ["N", 0.6667, 0.1667, 0.2376], ["N", 0.8333, 0.5, 0.2376], ["N", 0.0, 0.8333, 0.2376], ["N", 1.0, 0.3333, 0.2376], ["H", 0.3333, 1.0, 0.2596], ["H", 0.1667, 0.1667, 0.2596], ["H", 0.3333, 0.5, 0.2596], ["H", 0.5, 0.8333, 0.2596], ["H", 0.6667, 0.6667, 0.2596], ["H", 0.6667, 0.1667, 0.2596], ["H", 0.8333, 0.5, 0.2596], ["H", 0.0, 0.8333, 0.2596], ["H", 1.0, 0.3333, 0.2596], ["O", 0.3588, 0.2753, 0.7868], ["Si", 0.9658, 0.1265, 0.8386], ["Ti", 0.8304, 0.5246, 0.7137], ["O", 0.1157, 0.1399, 0.8469], ["O", 0.0741, 0.7581, 0.8416], ["O", 0.1505, 0.2231, 0.7547], ["O", 0.2958, 0.9748, 0.692], ["Ti", 0.8174, 0.8592, 0.9405], ["O", 0.1943, 0.3468, 0.6392], ["N", 0.9924, 0.2474, 0.9133], ["O", 0.5757, 0.1834, 0.7005], ["O", 0.2502, 0.9985, 0.8638], ["O", 0.8243, 0.9692, 0.9044], ["N", 0.4265, 0.5008, 0.8284], ["N", 0.5642, 0.2283, 0.8248], ["N", 0.4518, 0.4271, 0.7366], ["Ti", 0.8224, 0.1379, 0.8877], ["Si", 0.8183, 0.4173, 0.8963], ["O", 0.6101, 0.1047, 0.7593], ["Si", 0.9857, 0.3195, 0.7077], ["O", 0.7828, 0.1353, 0.6428], ["Si", 0.0512, 0.7821, 0.8074], ["Ti", 0.1589, 0.1776, 0.661], ["O", 0.8669, 0.3566, 0.6976], ["O", 0.1355, 0.709, 0.7935], ["N", 0.8078, 0.9677, 0.85], ["O", 0.2342, 0.6899, 0.6874], ["Si", 0.7285, 0.7511, 0.669], ["O", 0.2299, 0.6833, 0.7467], ["Si", 0.977, 0.1963, 0.948], ["O", 0.9961, 0.2102, 0.6853], ["O", 0.9797, 0.6429, 0.6878], ["N", 0.656, 0.4522, 0.6957], ["O", 0.3312, 0.4205, 0.6873], ["Si", 0.8368, 0.8777, 0.8773], ["Si", 0.4857, 0.6686, 0.8159], ["O", 0.1329, 0.4555, 0.7142], ["O", 0.8901, 0.9338, 0.7504], ["Si", 0.1039, 0.8508, 0.8699], ["O", 0.0811, 0.9054, 0.7259], ["O", 0.6701, 0.3269, 0.643], ["N", 0.7775, 0.6549, 0.647], ["Si", 0.6437, 0.9524, 0.8427], ["N", 0.1625, 0.5847, 0.9185], ["O", 0.6411, 0.5006, 0.9169], ["N", 0.8429, 0.2056, 0.9621], ["Si", 0.3834, 0.4402, 0.8627], ["N", 0.4783, 0.0253, 0.6463], ["N", 0.9781, 0.0378, 0.9548], ["Ti", 0.0336, 0.0396, 0.7767], ["N", 0.7178, 0.3682, 0.7408], ["O", 0.6279, 0.0542, 0.8663], ["O", 0.9853, 0.8954, 0.87], ["N", 0.6986, 0.4275, 0.8733], ["Si", 0.2489, 0.621, 0.7172], ["O", 0.4863, 0.4594, 0.6371], ["Si", 0.2297, 0.1352, 0.8681], ["O", 0.4576, 0.8108, 0.9155], ["O", 0.1733, 0.1118, 0.9011], ["Ti", 0.9943, 0.2882, 0.7782], ["O", 0.371, 0.6583, 0.6406], ["Ti", 0.2076, 0.1757, 0.9378], ["Ti", 0.7319, 0.5238, 0.9501], ["Si", 0.2268, 0.0358, 0.7147], ["O", 0.404, 0.641, 0.7189], ["O", 0.1314, 0.4678, 0.7822], ["O", 0.7666, 0.7331, 0.8971], ["Ti", 0.7175, 0.2041, 0.7294], ["O", 0.9598, 0.4669, 0.8783], ["O", 0.3721, 0.7484, 0.9622], ["Si", 0.2203, 0.6381, 0.7809], ["O", 0.7156, 0.0666, 0.6939], ["O", 0.6365, 0.4792, 0.8015], ["N", 0.5025, 0.5394, 0.8871], ["N", 0.2789, 0.1164, 0.6436], ["Si", 0.316, 0.9936, 0.6578], ["O", 0.374, 0.6825, 0.7944], ["Si", 0.4524, 0.5304, 0.7101], ["O", 0.6383, 0.7137, 0.8006], ["Ti", 0.66, 0.1727, 0.7966], ["O", 0.7, 0.8521, 0.6466], ["O", 0.3765, 0.5503, 0.9335], ["N", 0.659, 0.8483, 0.9576], ["Ti", 0.3563, 0.5001, 0.6524], ["O", 0.166, 0.1175, 0.6953], ["O", 0.1863, 0.8277, 0.646], ["Si", 0.6699, 0.5727, 0.8805], ["O", 0.3705, 0.3203, 0.9264], ["Si", 0.7006, 0.2066, 0.9463], ["O", 0.9923, 0.053, 0.6428], ["O", 0.1041, 0.7388, 0.9576], ["Si", 0.1061, 0.6709, 0.667], ["N", 0.5559, 0.0409, 0.956], ["O", 0.7258, 0.6543, 0.848], ["O", 0.5236, 0.7882, 0.8412], ["Si", 0.3173, 0.2758, 0.7531], ["O", 0.5755, 0.628, 0.6841], ["N", 0.8329, 0.7158, 0.9606], ["Ti", 0.4715, 0.3515, 0.8164], ["O", 0.6518, 0.0198, 0.8112], ["N", 0.8407, 0.8747, 0.6924], ["Si", 0.3279, 0.6619, 0.9292], ["Si", 0.9104, 0.848, 0.7246], ["O", 0.1403, 0.2996, 0.9611], ["O", 0.053, 0.5508, 0.6429], ["Si", 0.7262, 0.6393, 0.8128], ["Ti", 0.5633, 0.2358, 0.8636], ["O", 0.233, 0.4155, 0.8724], ["Ti", 0.6454, 0.4734, 0.6577], ["O", 0.2693, 0.0981, 0.9627], ["N", 0.6872, 0.3409, 0.9616], ["N", 0.3509, 0.1578, 0.7358], ["Ti", 0.6439, 0.1538, 0.6657], ["O", 0.9134, 0.2396, 0.7386], ["O", 0.8364, 0.6797, 0.7297], ["N", 0.0957, 0.9423, 0.7948], ["O", 0.0987, 0.7789, 0.9002], ["N", 0.391, 0.2792, 0.8595], ["Si", 0.0701, 0.6666, 0.9259], ["Si", 0.4772, 0.4866, 0.9249], ["Ti", 0.8379, 0.0371, 0.6733], ["O", 0.5475, 0.5109, 0.9603], ["N", 0.9417, 0.2407, 0.8591], ["O", 0.8924, 0.5439, 0.923], ["O", 0.8814, 0.6917, 0.8012], ["N", 0.9737, 0.1429, 0.802], ["Ti", 0.0776, 0.4002, 0.8893], ["Si", 0.5305, 0.882, 0.9468], ["O", 0.8436, 0.2955, 0.7919], ["Ti", 0.5437, 0.316, 0.7245], ["N", 0.7336, 0.2464, 0.909]]}, "structure_after_r2scan": {"lattice_angstrom": [[9.567, 5.524, 0.0], [-9.567, 5.524, 0.0], [0.0, 0.0, 46.422]], "sites_fractional": [["Ga", 0.0056, 0.5038, 0.6058], ["Ga", 0.167, 0.8286, 0.6042], ["Ga", 0.9994, 0.0025, 0.6048], ["Ga", 0.1652, 0.331, 0.6007], ["Ga", 0.3384, 0.6682, 0.6031], ["Ga", 0.3294, 0.1593, 0.6048], ["Ga", 0.5011, 0.494, 0.5988], ["Ga", 0.6686, 0.8332, 0.6069], ["Ga", 0.4989, 0.9997, 0.606], ["Ga", 0.6688, 0.3274, 0.6026], ["Ga", 0.8284, 0.6662, 0.6077], ["Ga", 0.8295, 0.1611, 0.6046], ["N", 0.1709, 0.667, 0.5899], ["N", 0.3311, 0.994, 0.5902], ["N", 0.1661, 0.1642, 0.5894], ["N", 0.3337, 0.4984, 0.5887], ["N", 0.5058, 0.8371, 0.5916], ["N", 0.4993, 0.3235, 0.5894], ["N", 0.6664, 0.668, 0.5903], ["N", 0.8321, 0.9968, 0.5906], ["N", 0.6655, 0.1618, 0.5898], ["N", 0.8359, 0.5025, 0.5921], ["N", 0.9988, 0.8316, 0.5933], ["N", 0.9962, 0.3321, 0.5916], ["Ga", 0.1673, 0.667, 0.5482], ["Ga", 0.3335, 0.9991, 0.5486], ["Ga", 0.1668, 0.1656, 0.548], ["Ga", 0.3331, 0.5004, 0.5472], ["Ga", 0.502, 0.835, 0.5492], ["Ga", 0.4995, 0.3304, 0.5477], ["Ga", 0.6682, 0.6689, 0.5484], ["Ga", 0.8328, 0.9994, 0.5488], ["Ga", 0.666, 0.1653, 0.5483], ["Ga", 0.8342, 0.5013, 0.5493], ["Ga", 0.9996, 0.833, 0.5495], ["Ga", 0.9983, 0.3332, 0.5487], ["N", 0.0, 0.5, 0.5347], ["N", 0.1667, 0.8333, 0.5347], ["N", 0.0, 0.0, 0.5347], ["N", 0.1667, 0.3333, 0.5347], ["N", 0.3333, 0.6667, 0.5347], ["N", 0.3333, 0.1667, 0.5347], ["N", 0.5, 0.5, 0.5347], ["N", 0.6667, 0.8333, 0.5347], ["N", 0.5, 0.0, 0.5347], ["N", 0.6667, 0.3333, 0.5347], ["N", 0.8333, 0.6667, 0.5347], ["N", 0.8333, 0.1667, 0.5347], ["Ga", 0.0, 0.5, 0.4925], ["Ga", 0.1667, 0.8333, 0.4925], ["Ga", 0.0, 0.0, 0.4925], ["Ga", 0.1667, 0.3333, 0.4925], ["Ga", 0.3333, 0.6667, 0.4925], ["Ga", 0.3333, 0.1667, 0.4925], ["Ga", 0.5, 0.5, 0.4925], ["Ga", 0.6667, 0.8333, 0.4925], ["Ga", 0.5, 0.0, 0.4925], ["Ga", 0.6667, 0.3333, 0.4925], ["Ga", 0.8333, 0.6667, 0.4925], ["Ga", 0.8333, 0.1667, 0.4925], ["N", 0.1667, 0.6667, 0.4787], ["N", 0.3333, 1.0, 0.4787], ["N", 0.1667, 0.1667, 0.4787], ["N", 0.3333, 0.5, 0.4787], ["N", 0.5, 0.8333, 0.4787], ["N", 0.5, 0.3333, 0.4787], ["N", 0.6667, 0.6667, 0.4787], ["N", 0.8333, 1.0, 0.4787], ["N", 0.6667, 0.1667, 0.4787], ["N", 0.8333, 0.5, 0.4787], ["N", 0.0, 0.8333, 0.4787], ["N", 1.0, 0.3333, 0.4787], ["Ga", 0.1667, 0.6667, 0.4366], ["Ga", 0.3333, 1.0, 0.4366], ["Ga", 0.1667, 0.1667, 0.4366], ["Ga", 0.3333, 0.5, 0.4366], ["Ga", 0.5, 0.8333, 0.4366], ["Ga", 0.5, 0.3333, 0.4366], ["Ga", 0.6667, 0.6667, 0.4366], ["Ga", 0.8333, 1.0, 0.4366], ["Ga", 0.6667, 0.1667, 0.4366], ["Ga", 0.8333, 0.5, 0.4366], ["Ga", 0.0, 0.8333, 0.4366], ["Ga", 1.0, 0.3333, 0.4366], ["N", 0.0, 0.5, 0.4228], ["N", 0.1667, 0.8333, 0.4228], ["N", 0.0, 0.0, 0.4228], ["N", 0.1667, 0.3333, 0.4228], ["N", 0.3333, 0.6667, 0.4228], ["N", 0.3333, 0.1667, 0.4228], ["N", 0.5, 0.5, 0.4228], ["N", 0.6667, 0.8333, 0.4228], ["N", 0.5, 0.0, 0.4228], ["N", 0.6667, 0.3333, 0.4228], ["N", 0.8333, 0.6667, 0.4228], ["N", 0.8333, 0.1667, 0.4228], ["Ga", 0.0, 0.5, 0.3806], ["Ga", 0.1667, 0.8333, 0.3806], ["Ga", 0.0, 0.0, 0.3806], ["Ga", 0.1667, 0.3333, 0.3806], ["Ga", 0.3333, 0.6667, 0.3806], ["Ga", 0.3333, 0.1667, 0.3806], ["Ga", 0.5, 0.5, 0.3806], ["Ga", 0.6667, 0.8333, 0.3806], ["Ga", 0.5, 0.0, 0.3806], ["Ga", 0.6667, 0.3333, 0.3806], ["Ga", 0.8333, 0.6667, 0.3806], ["Ga", 0.8333, 0.1667, 0.3806], ["N", 0.1667, 0.6667, 0.3668], ["N", 0.3333, 1.0, 0.3668], ["N", 0.1667, 0.1667, 0.3668], ["N", 0.3333, 0.5, 0.3668], ["N", 0.5, 0.8333, 0.3668], ["N", 0.5, 0.3333, 0.3668], ["N", 0.6667, 0.6667, 0.3668], ["N", 0.8333, 1.0, 0.3668], ["N", 0.6667, 0.1667, 0.3668], ["N", 0.8333, 0.5, 0.3668], ["N", 0.0, 0.8333, 0.3668], ["N", 1.0, 0.3333, 0.3668], ["H", 0.3333, 1.0, 0.3449], ["H", 0.1667, 0.1667, 0.3449], ["H", 0.3333, 0.5, 0.3449], ["H", 0.5, 0.8333, 0.3449], ["H", 0.6667, 0.6667, 0.3449], ["H", 0.6667, 0.1667, 0.3449], ["H", 0.8333, 0.5, 0.3449], ["H", 0.0, 0.8333, 0.3449], ["H", 1.0, 0.3333, 0.3449], ["Ga", 0.9984, 0.5035, 0.0053], ["Ga", 0.1593, 0.8262, 0.9942], ["Ga", 0.9987, 0.0067, 0.9965], ["Ga", 0.1652, 0.3328, 0.0003], ["Ga", 0.3381, 0.6759, 0.0013], ["Ga", 0.325, 0.1552, 0.0001], ["Ga", 0.503, 0.502, 0.9997], ["Ga", 0.6665, 0.8362, 0.9993], ["Ga", 0.5058, 0.0085, 0.9978], ["Ga", 0.6641, 0.3314, 0.0019], ["Ga", 0.8365, 0.6838, 0.0008], ["Ga", 0.8278, 0.1677, 0.0017], ["N", 0.1677, 0.6688, 0.0137], ["N", 0.3309, 0.9898, 0.0121], ["N", 0.1647, 0.1677, 0.0142], ["N", 0.3339, 0.5033, 0.0117], ["N", 0.5034, 0.8406, 0.0142], ["N", 0.4926, 0.3286, 0.0134], ["N", 0.664, 0.6698, 0.015], ["N", 0.8332, 0.0019, 0.0141], ["N", 0.6643, 0.168, 0.016], ["N", 0.8333, 0.509, 0.014], ["N", 0.0082, 0.8448, 0.0125], ["N", 0.001, 0.3375, 0.0145], ["Ga", 0.1681, 0.6691, 0.056], ["Ga", 0.3332, 0.9974, 0.0546], ["Ga", 0.1657, 0.1656, 0.0556], ["Ga", 0.3337, 0.5003, 0.0552], ["Ga", 0.5021, 0.8359, 0.0557], ["Ga", 0.4979, 0.3321, 0.0555], ["Ga", 0.6662, 0.6677, 0.0561], ["Ga", 0.8337, 0.9993, 0.0555], ["Ga", 0.6656, 0.1656, 0.0568], ["Ga", 0.8323, 0.5015, 0.0564], ["Ga", 0.0029, 0.8365, 0.0548], ["Ga", 0.0002, 0.3329, 0.0566], ["N", 0.0, 0.5, 0.0697], ["N", 0.1667, 0.8333, 0.0697], ["N", 0.0, 0.0, 0.0697], ["N", 0.1667, 0.3333, 0.0697], ["N", 0.3333, 0.6667, 0.0697], ["N", 0.3333, 0.1667, 0.0697], ["N", 0.5, 0.5, 0.0697], ["N", 0.6667, 0.8333, 0.0697], ["N", 0.5, 0.0, 0.0697], ["N", 0.6667, 0.3333, 0.0697], ["N", 0.8333, 0.6667, 0.0697], ["N", 0.8333, 0.1667, 0.0697], ["Ga", 0.0, 0.5, 0.1119], ["Ga", 0.1667, 0.8333, 0.1119], ["Ga", 0.0, 0.0, 0.1119], ["Ga", 0.1667, 0.3333, 0.1119], ["Ga", 0.3333, 0.6667, 0.1119], ["Ga", 0.3333, 0.1667, 0.1119], ["Ga", 0.5, 0.5, 0.1119], ["Ga", 0.6667, 0.8333, 0.1119], ["Ga", 0.5, 0.0, 0.1119], ["Ga", 0.6667, 0.3333, 0.1119], ["Ga", 0.8333, 0.6667, 0.1119], ["Ga", 0.8333, 0.1667, 0.1119], ["N", 0.1667, 0.6667, 0.1257], ["N", 0.3333, 1.0, 0.1257], ["N", 0.1667, 0.1667, 0.1257], ["N", 0.3333, 0.5, 0.1257], ["N", 0.5, 0.8333, 0.1257], ["N", 0.5, 0.3333, 0.1257], ["N", 0.6667, 0.6667, 0.1257], ["N", 0.8333, 1.0, 0.1257], ["N", 0.6667, 0.1667, 0.1257], ["N", 0.8333, 0.5, 0.1257], ["N", 0.0, 0.8333, 0.1257], ["N", 1.0, 0.3333, 0.1257], ["Ga", 0.1667, 0.6667, 0.1678], ["Ga", 0.3333, 1.0, 0.1678], ["Ga", 0.1667, 0.1667, 0.1678], ["Ga", 0.3333, 0.5, 0.1678], ["Ga", 0.5, 0.8333, 0.1678], ["Ga", 0.5, 0.3333, 0.1678], ["Ga", 0.6667, 0.6667, 0.1678], ["Ga", 0.8333, 1.0, 0.1678], ["Ga", 0.6667, 0.1667, 0.1678], ["Ga", 0.8333, 0.5, 0.1678], ["Ga", 0.0, 0.8333, 0.1678], ["Ga", 1.0, 0.3333, 0.1678], ["N", 0.0, 0.5, 0.1816], ["N", 0.1667, 0.8333, 0.1816], ["N", 0.0, 0.0, 0.1816], ["N", 0.1667, 0.3333, 0.1816], ["N", 0.3333, 0.6667, 0.1816], ["N", 0.3333, 0.1667, 0.1816], ["N", 0.5, 0.5, 0.1816], ["N", 0.6667, 0.8333, 0.1816], ["N", 0.5, 0.0, 0.1816], ["N", 0.6667, 0.3333, 0.1816], ["N", 0.8333, 0.6667, 0.1816], ["N", 0.8333, 0.1667, 0.1816], ["Ga", 0.0, 0.5, 0.2238], ["Ga", 0.1667, 0.8333, 0.2238], ["Ga", 0.0, 0.0, 0.2238], ["Ga", 0.1667, 0.3333, 0.2238], ["Ga", 0.3333, 0.6667, 0.2238], ["Ga", 0.3333, 0.1667, 0.2238], ["Ga", 0.5, 0.5, 0.2238], ["Ga", 0.6667, 0.8333, 0.2238], ["Ga", 0.5, 0.0, 0.2238], ["Ga", 0.6667, 0.3333, 0.2238], ["Ga", 0.8333, 0.6667, 0.2238], ["Ga", 0.8333, 0.1667, 0.2238], ["N", 0.1667, 0.6667, 0.2376], ["N", 0.3333, 1.0, 0.2376], ["N", 0.1667, 0.1667, 0.2376], ["N", 0.3333, 0.5, 0.2376], ["N", 0.5, 0.8333, 0.2376], ["N", 0.5, 0.3333, 0.2376], ["N", 0.6667, 0.6667, 0.2376], ["N", 0.8333, 1.0, 0.2376], ["N", 0.6667, 0.1667, 0.2376], ["N", 0.8333, 0.5, 0.2376], ["N", 0.0, 0.8333, 0.2376], ["N", 1.0, 0.3333, 0.2376], ["H", 0.3333, 1.0, 0.2596], ["H", 0.1667, 0.1667, 0.2596], ["H", 0.3333, 0.5, 0.2596], ["H", 0.5, 0.8333, 0.2596], ["H", 0.6667, 0.6667, 0.2596], ["H", 0.6667, 0.1667, 0.2596], ["H", 0.8333, 0.5, 0.2596], ["H", 0.0, 0.8333, 0.2596], ["H", 1.0, 0.3333, 0.2596], ["O", 0.3795, 0.2778, 0.7873], ["Si", 0.9622, 0.112, 0.839], ["Ti", 0.836, 0.5196, 0.7146], ["O", 0.1125, 0.128, 0.8479], ["O", 0.0799, 0.7507, 0.8426], ["O", 0.1602, 0.213, 0.7564], ["O", 0.2999, 0.9688, 0.6926], ["Ti", 0.8094, 0.8469, 0.9398], ["O", 0.1962, 0.3397, 0.6403], ["N", 0.9804, 0.2291, 0.9131], ["O", 0.5801, 0.1774, 0.7001], ["O", 0.2473, 0.9895, 0.8655], ["O", 0.8055, 0.9397, 0.9028], ["N", 0.4227, 0.4931, 0.8314], ["N", 0.5597, 0.2151, 0.8268], ["N", 0.4582, 0.4213, 0.737], ["Ti", 0.8166, 0.1178, 0.8871], ["Si", 0.8161, 0.4087, 0.8958], ["O", 0.6064, 0.0975, 0.7589], ["Si", 0.9885, 0.3113, 0.7096], ["O", 0.7877, 0.1308, 0.6434], ["Si", 0.0527, 0.7802, 0.809], ["Ti", 0.1635, 0.1698, 0.6616], ["O", 0.8739, 0.3527, 0.6991], ["O", 0.1192, 0.6933, 0.7935], ["N", 0.8017, 0.9562, 0.8502], ["O", 0.2339, 0.6774, 0.6888], ["Si", 0.7329, 0.7458, 0.6699], ["O", 0.2276, 0.6717, 0.7483], ["Si", 0.9678, 0.1835, 0.9479], ["O", 0.9979, 0.2013, 0.6871], ["O", 0.9831, 0.6388, 0.688], ["N", 0.6628, 0.4493, 0.6956], ["O", 0.3374, 0.4199, 0.6884], ["Si", 0.8187, 0.8413, 0.8752], ["Si", 0.4747, 0.6577, 0.8183], ["O", 0.1372, 0.4443, 0.7167], ["O", 0.8933, 0.9241, 0.7518], ["Si", 0.1013, 0.8414, 0.871], ["O", 0.0867, 0.9024, 0.7268], ["O", 0.672, 0.3187, 0.6432], ["N", 0.7797, 0.6489, 0.6476], ["Si", 0.6379, 0.9419, 0.843], ["N", 0.1565, 0.5714, 0.9196], ["O", 0.6253, 0.4685, 0.9182], ["N", 0.8361, 0.1964, 0.962], ["Si", 0.3816, 0.4314, 0.8655], ["N", 0.4807, 0.0173, 0.6467], ["N", 0.9694, 0.0262, 0.955], ["Ti", 0.0405, 0.0334, 0.7774], ["N", 0.7204, 0.362, 0.7412], ["O", 0.6233, 0.0462, 0.8665], ["O", 0.9779, 0.8792, 0.8706], ["N", 0.6977, 0.4233, 0.8732], ["Si", 0.2502, 0.6111, 0.7189], ["O", 0.4871, 0.4558, 0.6383], ["Si", 0.2284, 0.1268, 0.869], ["O", 0.4526, 0.7978, 0.9157], ["O", 0.1692, 0.1023, 0.9019], ["Ti", 0.981, 0.2765, 0.7805], ["O", 0.3741, 0.6556, 0.6412], ["Ti", 0.1972, 0.1581, 0.9388], ["Ti", 0.7324, 0.5163, 0.9498], ["Si", 0.2334, 0.0315, 0.7157], ["O", 0.407, 0.6355, 0.7207], ["O", 0.1212, 0.4555, 0.7841], ["O", 0.7713, 0.7129, 0.9014], ["Ti", 0.7172, 0.1916, 0.7299], ["O", 0.9573, 0.4565, 0.8782], ["O", 0.3668, 0.7419, 0.9626], ["Si", 0.2097, 0.6255, 0.7825], ["O", 0.7183, 0.0602, 0.6945], ["O", 0.6473, 0.4814, 0.8098], ["N", 0.4988, 0.533, 0.8903], ["N", 0.2829, 0.1097, 0.6443], ["Si", 0.3198, 0.9866, 0.6585], ["O", 0.3606, 0.6696, 0.7974], ["Si", 0.4594, 0.5286, 0.7114], ["O", 0.6285, 0.7061, 0.803], ["Ti", 0.6481, 0.1586, 0.7975], ["O", 0.7042, 0.8473, 0.6474], ["O", 0.3705, 0.5392, 0.9364], ["N", 0.6542, 0.8413, 0.958], ["Ti", 0.3561, 0.4958, 0.6536], ["O", 0.1746, 0.1156, 0.696], ["O", 0.1898, 0.8208, 0.6468], ["Si", 0.6641, 0.5581, 0.8847], ["O", 0.3619, 0.3073, 0.9309], ["Si", 0.6953, 0.1992, 0.9458], ["O", 0.9964, 0.0463, 0.6436], ["O", 0.0921, 0.719, 0.9592], ["Si", 0.1095, 0.6636, 0.6678], ["N", 0.5501, 0.033, 0.9561], ["O", 0.7256, 0.6752, 0.8532], ["O", 0.5145, 0.7788, 0.8434], ["Si", 0.3267, 0.2701, 0.7543], ["O", 0.5823, 0.6274, 0.6858], ["N", 0.828, 0.7078, 0.9609], ["Ti", 0.4744, 0.3456, 0.8195], ["O", 0.6414, 0.0057, 0.8113], ["N", 0.8466, 0.8701, 0.6931], ["Si", 0.3229, 0.6501, 0.9298], ["Si", 0.9155, 0.8428, 0.7255], ["O", 0.1303, 0.2864, 0.9612], ["O", 0.0576, 0.5443, 0.6434], ["Si", 0.7247, 0.646, 0.8169], ["Ti", 0.568, 0.2239, 0.8654], ["O", 0.23, 0.4, 0.8759], ["Ti", 0.6489, 0.4659, 0.6579], ["O", 0.252, 0.0739, 0.9643], ["N", 0.6881, 0.3353, 0.9624], ["N", 0.3592, 0.152, 0.7367], ["Ti", 0.6464, 0.1461, 0.6661], ["O", 0.9123, 0.2285, 0.7401], ["O", 0.8429, 0.6741, 0.7306], ["N", 0.109, 0.9433, 0.7963], ["O", 0.0981, 0.7721, 0.9017], ["N", 0.3909, 0.2719, 0.8619], ["Si", 0.0657, 0.6551, 0.9264], ["Si", 0.47, 0.4735, 0.9276], ["Ti", 0.8424, 0.0313, 0.6741], ["O", 0.5494, 0.5086, 0.9614], ["N", 0.9376, 0.2268, 0.8594], ["O", 0.8879, 0.5336, 0.9229], ["O", 0.8813, 0.7073, 0.8059], ["N", 0.9724, 0.132, 0.8024], ["Ti", 0.0698, 0.3843, 0.8894], ["Si", 0.5248, 0.8733, 0.9467], ["O", 0.8322, 0.2831, 0.7946], ["Ti", 0.5487, 0.3104, 0.7243], ["N", 0.7261, 0.2377, 0.9084]]}, "definitions": "The barrier for holes is the channel's valence edge less the insulator's, and that for electrons is the insulator's conduction edge less the channel's. By our own rule, the glass's valence edge passes over one filled level for every 20 anions, which in oxides usually puts it 0.2 to 0.7 eV under the highest, and with nitrogen can put it further. Its conduction edge passes over up to as many empty levels that are spread over fewer than ten atoms.", "run_times": ["r²SCAN and HSE06 on the channel's crystal (4 atoms): 11 s on 16 vCPUs (Intel Xeon).", "melt, quench and vibrations of the glass with PET-MAD, 6 runs (115 atoms): 2,251 to 2,947 s each on 4 vCPUs (AMD EPYC).", "r²SCAN relaxation of the glass in the DFT code, 6 runs (115 atoms): 205 to 795 s each on 16 vCPUs (AMD EPYC, Intel Xeon).", "levels of the glass in the DFT code, once with HSE06 and twice with dielectric-dependent PBE0, 6 runs (115 atoms): 289 to 1,061 s each on 16 vCPUs (AMD EPYC, Intel Xeon).", "melt and quench of the insulator on the channel with PET-MAD, 10 runs (299 atoms): 1,010 to 1,672 s each on 16 vCPUs (AMD EPYC, Intel Xeon).", "r²SCAN relaxation of the stack in the DFT code, 10 runs (389 atoms): 369 to 965 s each on 16 vCPUs (AMD EPYC, Intel Xeon)."]}